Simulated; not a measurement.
{"formula": "IrS4", "space_group": "P2_1/c", "property": "orbital make-up of the electronic states", "method": {"name": "r²SCAN+rVV10, with Löwdin's projections of the states", "program": "our DFT code", "known_error": "In our tests on 61 crystals, our DFT code and VASP agreed within 0.05 eV on a centre and 1 point on a share nine times in ten, but another choice of orbitals often changes a share by 10 to 60% of itself, and typically moves a centre by 0.1 eV, or by 0.3 for an early metal's d and 0.7 for a metal's p."}, "notes": ["Our DFT code projects the states on free atoms' orbitals, made orthogonal by Löwdin's method, and our own script averages over energy, so counts and shares are approximate.", "A shell's centre is the mean energy of the middle 80% of its filled states, over all its element's atoms, and its marks are the means around their 10% and 90% points. Its count includes its share of the bonds, so a formally empty shell has one too.", "Energies are from the Fermi level, and states are counted down to −12 eV, or −17 for S 3p. A shell may have gaps between its marks, so its centre is a mean and needn't be a level. Weight in a distant band can pull a mark far out, and the centre too.", "Densities of states are of both spins, and are converged to about 5%, except beside narrow peaks and in dips. Those at the Fermi level are averaged over about 0.1 eV, so beside a steep edge they take in its tail.", "The rest of the states lies in shells that aren't named, such as most elements' outer s, or in no orbital, as between the atoms. Most metals' empty p shells aren't projected on, so their neighbours' counts and shares take in part of that weight.", "These states are calculated without spin–orbit coupling, which would split Ir 5d."], "caution": "The crystal's structure or ground state is in some doubt; see the notes after the results.", "values": {"filled_shells": {"Ir 5d": {"electrons_per_atom": 7.6, "centre_eV": -3.43, "lower_mark_eV": -6.6, "upper_mark_eV": -1.0}, "S 3p": {"electrons_per_atom": 4.2, "centre_eV": -4.05, "lower_mark_eV": -8.3, "upper_mark_eV": -0.9}}, "states_at_the_fermi_level_per_eV_per_atom": 0.45, "mean_states_per_eV_per_atom_in_ranges_from_the_fermi_level": {"−1.5 to 0 eV": 0.62, "−0.3 to 0 eV": 0.52, "0 to 0.3 eV": 0.38, "0 to 1.5 eV": 0.13}, "shares_at_the_fermi_level_percent": {"S 3p": 71, "Ir 5d": 24, "the rest": 4}, "states_at_the_fermi_level_per_eV_per_atom_of_its_element": {"Ir 5d": 0.56, "S 3p": 0.4}}, "structure": {"cell": {"a": 7.002, "b": 4.664, "c": 6.499, "beta": 118.69}, "sites": [["Ir", "2a", 0, 0, 0], ["S", "4e", 0.1947, 0.171, 0.8129], ["S", "4e", 0.2854, 0.6764, 0.1893]], "relaxed_in": "r²SCAN+rVV10", "starting_structure": "a calculated one from the Alexandria database"}, "ground_state": {"method": "r²SCAN+rVV10", "program": "our DFT code", "energy_above_hull_meV_per_atom": 57, "magnetic_order": "none"}, "repeats": [{"of": "the analysis of the shells", "report": ["Our own script projected VASP's r²SCAN+rVV10 states of our DFT code's structure on free atoms' orbitals, made orthogonal by Löwdin's method, so counts and shares are approximate.", "Filled states per atom, of the shells that this analysis covers, with their centre, and in brackets their mean energies around the 10% and the 90% mark: Ir 5d, 7.6 electrons at −3.43 eV (−6.56 to −1.03); S 3p, 4.2 electrons at −4.04 eV (−8.29 to −0.85).", "Energies are from the Fermi level, and states are counted down to −12 eV, or −17 for S 3p. A shell may have gaps between its marks, and a little weight in a distant band can pull either one far out."]}, {"of": "the analysis of the Fermi level", "report": ["Our own script projected VASP's r²SCAN+rVV10 states of our DFT code's structure on free atoms' orbitals, made orthogonal by Löwdin's method, so counts and shares are approximate.", "States at the Fermi level, per eV and per atom of each element: Ir 5d 0.570 and S 3p 0.414. So the states there are 25% Ir 5d, 71% S 3p and 4% in other orbitals.", "All the states, of both spins, per eV and atom: 0.465 at the Fermi level. Below it they average 0.523 over 0.3 eV and 0.619 over 1.5 eV, and above it 0.381 and 0.133.", "Within 1.5 eV of the Fermi level, and averaged over about 0.1 eV, that density is highest (0.83) at −1.45 eV. Unaveraged, it is under 0.002, as in a gap or a very light band, from about +0.75 to +1.45 eV."]}], "notes_on_the_results": {"notes": ["Within 1.5 eV of the Fermi level the density of states, per eV and atom and averaged over about 0.1 eV, is highest (0.83) at −1.45 eV. Unaveraged, it is under 0.002, as in a gap or a very light band, from about +0.73 to +1.43 eV.", "The remaining notes are on the crystal's structure and ground state.", "The crystal's relaxation moved far from the starting structure."]}, "run_times": {"this_property": ["Our DFT code, r²SCAN+rVV10 single point with density of states (10 atoms, 288 k-points, 1,848-point k-mesh for the density of states): 34 s on 16 vCPUs (AMD EPYC)."]}}